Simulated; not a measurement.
{"formula": "CoPt3", "space_group": "Pm-3m", "property": "dilute substitutional solute", "of": {"solute": "Al"}, "method": {"name": "r²SCAN supercell, relaxed in a fixed cell and corrected for its strain", "program": "dft", "known_error": "In pure non-magnetic metals, plain r²SCAN missed 22 measured heats of solution by 0.13 eV on average and up to 0.5, 32 changes of volume by 0.6 Å³ and up to 3.8, with transition metals' the worst, and 18 bindings with a vacancy by 0.07 eV and up to 0.2, and all three heats at saturation were 0.3 to 0.7 eV too high; no compound was checked; no magnet was checked in this functional."}, "notes": ["One atom of Al took the place of one of Co or Pt in a ferromagnetic supercell of 48 atoms that repeats every 9.5 Å, and the atoms were relaxed in the fixed cell. Each of two unlike sites was calculated.", "The values leave out spin–orbit coupling.", "The remaining notes are on the crystal's structure and ground state.", "r²SCAN can give a metal moments that are too large, or that the real one lacks, and can choose the wrong order."], "values": {"replaces": "Co", "heat_of_solution_from_its_element_eV": -2.62, "chemical_potential_of_the_replaced_atom_for_that_heat_from_its_element_eV": -0.44, "heat_of_solution_at_saturation_eV": 0.23, "change_of_volume_Å3_per_solute_atom": 1.0}, "structure": {"cell": {"a": 3.871}, "sites": [["Co", "1a", 0, 0, 0], ["Pt", "3c", 0, 0.5, 0.5]], "relaxed_in": "r²SCAN", "starting_structure": "a measured one from the Crystallography Open Database"}, "ground_state": {"method": "r²SCAN", "program": "dft", "energy_above_hull_meV_per_atom": 0, "magnetic_order": "ferromagnetic"}, "notes_on_the_results": {"notes": ["Its heat of solution on Co is −2.62 eV, counted from fcc Al (space group Fm-3m), so dissolving it gives off heat. That is for the growth of the host that favours the solute most, with a chemical potential, counted from the element at 0 K, of −0.44 eV for Co, in equilibrium with solid Co₂Pt₇ (structure by analogy). The heat would be −1.97 eV on Pt, in the growth that favours each. So those differences needn't be site preferences. The Al prefers the site of Co to that of Pt by 0.70 eV where the host is grown poorest in Co, and the site of Co to that of Pt by 0.51 eV where it is poorest in Pt. At saturation the heat on Co is 0.23 eV, with chemical potentials, counted from the elements at 0 K, of −2.71 eV for Al and −0.30 eV for Co, in equilibrium with solid Pt₃Al from the Materials Project. The higher the heat at saturation, the less dissolves.", "With the Al on Co, relaxing moves the nearest atoms: 12 Pt by under 0.01 Å. The Al stays on the site, and as nearest neighbours has 12 Pt at 2.74 Å. By the cell's stress and the host's bulk modulus, each atom of Al would swell the crystal by 1.0 Å³, or 7% of a mean atom's volume. The Al has next to no moment. It changes the crystal's net moment by −3.27 μB.", "On Pt the Al would change the volume by −1.8 Å³, and has 8 Pt at 2.67 Å and 4 Co at 2.79 Å.", "No site between the atoms was calculated. Each cell was relaxed again after the Al had been pushed 0.3 Å off its place, so that no symmetry could hold it. That gained no more than 0.02 eV. A lower form may still have been missed. Zero-point motion and the entropy of vibrations are left out."]}, "run_times": {"this_property": ["Choice of a supercell: 3 s on 16 vCPUs (AMD EPYC).", "r²SCAN single point (4 atoms, 2,592 k-points, spin-polarised): 38 s on 4 vCPUs (AMD EPYC).", "r²SCAN single point, 2 runs (4 atoms, 2,592 k-points, spin-polarised): 53 to 72 s each on 4 vCPUs (AMD EPYC).", "r²SCAN single point, 2 runs (48 atoms, 6×6×6 k-mesh, spin-polarised): 3.8 to 9.5 min each on 16 vCPUs (AMD EPYC).", "r²SCAN relaxation in a fixed cell, 6 runs (48 atoms, 3×3×3 k-mesh, spin-polarised): from 50 s (4 steps) to 4.1 min (5 steps) on 16 vCPUs (AMD EPYC), summing to 13 min.", "Together these used 7.3 vCPU-hours.", "Its runs, timed or not, include those on the perfect crystal, but not any shared ones behind its elements' energies and its competing phases."]}}